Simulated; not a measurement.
{"formula": "NaAg2PSe4", "space_group": "I-42m", "property": "band gap", "method": {"name": "HSE06, without phonons or spin–orbit coupling, but for the values that name the coupling", "program": "dft", "known_error": "In our tests on 80 compounds of Cu or Ag, HSE06 missed the measured gap by 0.35 eV on average, and was usually too narrow."}, "notes": ["Coordinates of k are in the reciprocal axes of the conventional cell."], "structure": {"cell": {"a": 6.784, "c": 8.635}, "sites": [["Na", "2a", 0, 0, 0], ["Ag", "4d", 0, 0.5, 0.25], ["P", "2b", 0, 0, 0.5], ["Se", "8i", 0.1939, 0.1939, 0.3598]], "relaxed_in": "r²SCAN+rVV10", "starting_structure": "a calculated one from the Open Quantum Materials Database"}, "values": {"band_gap_eV": 1.4, "gap_type": "indirect", "valence_top_at": "zone-boundary point k = (0, 0, 1)", "conduction_bottom_at": "Γ", "least_direct_gap_eV": 1.84, "least_direct_gap_at": "zone-boundary point k = (0, 0, 1)", "band_gap_with_spin_orbit_eV": 1.4}, "ground_state": {"method": "r²SCAN+rVV10", "program": "dft", "energy_above_hull_meV_per_atom": 32, "band_gap_eV": 0.84, "magnetic_order": "none"}, "notes_on_the_results": {"notes": ["Spin–orbit coupling doesn't change the gap in r²SCAN on this structure, and so is taken not to change HSE06's."]}, "run_times": {"this_property": ["HSE06 single point with band energies (8 atoms, 5×5×5 k-mesh, bands at 4 k-points): 47 s on 16 vCPUs (Intel Xeon).", "r²SCAN single point, 2 runs (8 atoms): 14 s (75 k-points) and 21 s (192 k-points) on 4 vCPUs (Intel Xeon).", "r²SCAN single point with band energies, 2 runs (8 atoms, 5×5×5 k-mesh): 10 s (bands at 6 k-points) and 20 s (bands at 66 k-points) on 4 vCPUs (Intel Xeon).", "r²SCAN+SOC single point with band energies (8 atoms, 72 k-points, with a search for the band edges over many further k-points): 34 s on 16 vCPUs (Intel Xeon).", "Together these used 26 vCPU-minutes.", "Of these, the runs added for a study of the band edges with spin–orbit coupling (methods run: r²SCAN, r²SCAN+SOC) used 13 vCPU-minutes.", "A calculation may also rest on runs that weren't added for it."]}}